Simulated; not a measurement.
{"formula": "SrNi2Ge2", "space_group": "P4/nmm", "property": "Bader charges", "method": {"name": "r²SCAN, with Bader's analysis of the density", "program": "our DFT code", "known_error": "In our tests on over 100 crystals, our DFT code's and VASP's mean charges of an element differed by 0.01 e in the median, and by about 0.3 e at most, in perchlorates, where our DFT code's match a calculation with all the electrons."}, "notes": ["Sites are numbered by element in the order of the structure's list, and are given only where an element's atoms differ by 0.05 e or more.", "A Bader charge is not an oxidation state: in a salt it's usually smaller, and in an alloy it also counts how the atoms share the space.", "Our own script averages the atoms' charges, and gives any maximum of the density on a bond between two like atoms of a non-metal or metalloid to those atoms.", "Electrons between the atoms, as in an electride, count as an atom's unless the density has a maximum there."], "caution": "The crystal's structure or ground state is in some doubt; see the notes after the results.", "structure": {"origin_choice": 2, "cell": {"a": 4.185, "c": 9.845}, "sites": [["Sr", "2c", 0.25, 0.25, 0.2495], ["Ni", "2a", 0.75, 0.25, 0], ["Ni", "2c", 0.25, 0.25, 0.6231], ["Ge", "2b", 0.75, 0.25, 0.5], ["Ge", "2c", 0.25, 0.25, 0.8807]], "relaxed_in": "r²SCAN", "starting_structure": "a calculated one from the Alexandria database"}, "values": {"mean_charges_e": {"Sr": 1.36, "Ni": -0.37, "Ge": -0.31}, "charges_of_unlike_sites_e": {"Ni1": -0.28, "Ni2": -0.45, "Ge1": -0.21, "Ge2": -0.41}, "mean_basin_volumes_Å3": {"Sr": 17.1, "Ni": 15.4, "Ge": 19.2}}, "ground_state": {"method": "r²SCAN", "program": "our DFT code", "energy_above_hull_meV_per_atom": 40, "magnetic_order": "none"}, "notes_on_the_results": {"notes": ["The remaining notes are on the crystal's structure and ground state.", "The crystal lies 40 meV per atom above another structure of this formula, one from the Materials Project in space group I4/mmm."]}, "run_times": {"this_property": ["Our DFT code, r²SCAN single point with Bader charges (10 atoms, 576 k-points): 23 s on 4 vCPUs (AMD EPYC)."]}}